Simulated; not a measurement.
{"formula": "BiSb7Te12", "space_group": "C2/m", "property": "large polarons", "method": {"name": "r²SCAN+rVV10, by Fröhlich's model and Feynman's solution of it, from the band masses, the Born charges and the vibrations at Γ, with the response to a field in r²SCAN", "program": "dft", "known_error": "In our tests on six simple semiconductors and halides, the electrons' coupling lay within 20% of the value that follows from measurements in five (listed by Devreese, arXiv:cond-mat/0004497) and was half of it in CuCl (whose measured phonon we took from memory), and holes, edges of d or f bands and compounds of Pb, Bi or Po weren't tested."}, "notes": ["Spin–orbit coupling is left out. Where the edge is made of the p, d or f levels of Bi or Sb or Te, it can change a mass severalfold, and the other values change with the mass.", "Masses are in electron masses, at the polar phonons' energy from each band edge, and α is the Fröhlich coupling. The model leaves out short-range forces, which can trap a carrier whatever its α.", "The remaining notes are on the crystal's structure and ground state.", "The ground state's band edges weren't searched for again with spin–orbit coupling, so its gap with that may be too wide. The ground state's two gaps alone don't show whether spin–orbit coupling has inverted the bands.", "Without spin–orbit coupling, the gap in r²SCAN+rVV10 of a compound of Pb, Bi or Po can be far wider than the real one, as it is in PbTe and Bi₂Te₃.", "With spin–orbit coupling a gap in r²SCAN+rVV10 is usually too narrow, unless the bands are inverted, so it needn't be nearer the real one than the gap without."], "caution": "Some of these results are doubtful; see the notes after them.", "structure": {"cell": {"a": 14.898, "b": 17.192, "c": 11.474, "beta": 115.62}, "sites": [["Bi", "4i", 0.1035, 0, 0.8066], ["Sb", "4i", 0.3949, 0, 0.1879], ["Sb", "8j", 0.1004, 0.2498, 0.8055], ["Sb", "8j", 0.146, 0.375, 0.1919], ["Sb", "8j", 0.1477, 0.1257, 0.1908], ["Te", "2a", 0, 0, 0], ["Te", "2b", 0, 0.5, 0], ["Te", "4g", 0, 0.2499, 0], ["Te", "4i", 0.2198, 0, 0.6411], ["Te", "4i", 0.2852, 0, 0.3531], ["Te", "8j", 0.0341, 0.3754, 0.3547], ["Te", "8j", 0.0393, 0.1284, 0.3591], ["Te", "8j", 0.215, 0.2503, 0.6455], ["Te", "8j", 0.2491, 0.3741, -0.0004]], "relaxed_in": "r²SCAN+rVV10", "starting_structure": "an ordered model of a disordered alloy, made by putting other elements into a structure from the Materials Project or the Crystallography Open Database and relaxing it with the learned potential PET-OMat"}, "values": {"electron_frohlich_coupling": null, "electron_polaron_binding_meV": null, "electron_polaron_mass_m_e": null, "hole_frohlich_coupling": 0.181, "hole_polaron_binding_meV": 2.8, "hole_polaron_mass_m_e": 0.092, "mean_longitudinal_polar_phonon_meV": 15}, "ground_state": {"method": "r²SCAN+rVV10", "program": "dft", "energy_above_hull_meV_per_atom": 0, "magnetic_order": "none"}, "notes_on_the_results": {"notes": ["ε∞ is 35.60 and ε₀ is 138, and 1/ε∞ − 1/ε₀, as a mean over directions, is 0.0198. The longitudinal polar modes that screen most lie between 12 and 19 meV.", "Electrons: the conductivity mass is 0.12, and α uses ⟨√m⟩² = 0.12. Summed over the polar modes, α is 0.21, and with a mean phonon of 15 meV the length √(ħ/2mω) is 45.0 Å. The polaron is bound by 3.2 meV, and its mass is 0.12. None of these numbers for the electrons counts as a value, since in r²SCAN+rVV10 another valley, or a flat stretch of the band, lies within 0.05 eV of their edge, and the model leaves that out.", "Holes: the conductivity mass is 0.090, and α uses ⟨√m⟩² = 0.094. Summed over the polar modes, α is 0.18, and with a mean phonon of 15 meV the length √(ħ/2mω) is 51.5 Å. The polaron is bound by 2.8 meV, and its mass is 0.092.", "With so narrow a calculated gap, ε∞ and a light band's mass can be far off, and the polarons' values with them.", "Spin–orbit coupling may invert the bands, and these values, which leave it out, could then be far off."]}, "run_times": {"this_property": ["r²SCAN+rVV10 finite-difference Γ-point phonons with their ground state (40 atoms, 36 k-points): 56 min on 16 vCPUs (AMD EPYC).", "r²SCAN DFPT permittivity and Born charges with their ground state (40 atoms, 36 k-points, 36-point k-mesh for the density and further k-points of its own for the field's response): 40 min on 16 vCPUs (AMD EPYC).", "r²SCAN+rVV10 single point with band energies, 6 runs (40 atoms, 3×3×3 k-mesh): from 24 s (bands at 6 k-points) to 1.9 min (bands at 105 k-points) on 16 vCPUs (AMD EPYC), summing to 4.7 min.", "Together these used 27 vCPU-hours."]}}